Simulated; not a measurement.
{"formula": "Tl3Sc3NpSe8", "space_group": "R-3m", "property": "magnetic ground state among collinear orders", "method": {"name": "r²SCAN+rVV10", "program": "dft", "known_error": "On compounds of Ce, Yb and the actinides in our tests, it told rightly whether a magnet has a net moment or is an antiferromagnet in 29 of 41, and gave moments to 30 of 43 that have no magnetic order."}, "notes": ["The moments are spins alone, and a site's is that within a sphere whose radius is about 0.4 of its atom's shortest bond.", "A label such as Se2 counts that element's sites, in the structure's order.", "A partly filled 5f shell has several states in r²SCAN, and a calculation can end in one that is up to 0.1 eV per atom above the lowest, with another gap and another ranking of the magnetic orders.", "The moments on neptunium are the spins alone, without the orbital moment, which opposes the spin and is usually as large or larger. The real moments on neptunium, and their order, may be quite different, or they may vanish.", "r²SCAN puts the filled 5f levels of neptunium too high and the empty ones too low, so the real gap may be much wider than r²SCAN's. The ground state leaves out spin–orbit coupling, which may narrow or close its gap."], "caution": "Some of these results are doubtful; see the notes after them.", "structure": {"cell": {"a": 7.906, "c": 23.029}, "sites": [["Tl", "9d", 0.5, 0, 0.5], ["Sc", "9e", 0.5, 0, 0], ["Np", "3a", 0, 0, 0], ["Se", "6c", 0, 0, 0.2684], ["Se", "18h", 0.1611, 0.8389, 0.5998]], "relaxed_in": "r²SCAN+rVV10", "starting_structure": "a calculated one from the Alexandria database"}, "values": {"magnetic_order": "antiferromagnetic", "kind_of_order_is_decided_in_this_method": false, "net_moment_μB_per_formula_unit": 0.0, "site_moments_μB": {"Np": [3.05, -3.05], "Se2": [0.03, -0.03]}, "list_of_orders_from_another_structure_or_filling": [{"order": "spins opposed in 2/3 of the Np–Np pairs at 7.89 Å and 1/3 at 8.92 Å", "energy_meV_per_magnetic_atom": -310}, {"order": "the ground state's order (spins opposed in 2/3 of the Np–Np pairs at 7.89 Å and 2/3 at 8.92 Å)", "energy_meV_per_magnetic_atom": -310}, {"order": "parallel spins", "energy_meV_per_magnetic_atom": 0}, {"order": "spins opposed in none of the Np–Np pairs at 7.89 Å and all at 8.92 Å", "energy_meV_per_magnetic_atom": 0.0}]}, "ground_state": {"method": "r²SCAN+rVV10", "program": "dft", "energy_above_hull_meV_per_atom": 18}, "notes_on_the_results": {"notes": ["By their coarse meshes of k-points, the list's energies can be several meV off.", "The magnetic order is undecided, since the states that were compared may fill their orbitals differently. The values are for the one that ends lowest. Spins are opposed in 2/3 of the Np–Np pairs at 7.91 Å and in 2/3 at 8.93 Å. The spins form alternating (012) layers, 5.9 Å apart. With its spins parallel, the net moment is 3.00 μB per formula unit, which counts the spin outside the spheres too.", "This is the lowest state found from six collinear starts. The list's distances and energies, per Np, are from rougher runs with fewer k-points, on the structure to which parallel spins first relaxed. With the full k-points, this state lies 34 meV per Np below parallel spins. In the list, the states at 0 and 0.0 are metals.", "The starting structure's symmetry leaves electrons in a partly filled degenerate level, which this order's lower symmetry splits. Parallel spins weren't found with it split alike, so the difference between the two isn't a coupling of spins alone.", "Spin–orbit coupling, which the search of orders leaves out, splits an f shell's levels by itself, so the real crystal may gain nothing by distorting.", "The list is from before parallel spins gained 281 meV per Np, so its differences hold much of that gain, and aren't couplings of the spins.", "Its bands and formation energy have no values with spin–orbit coupling, since the further runs for that didn't find the crystal's gap again, even without the coupling.", "The sizes of their spin moments in μB with the coupling, and in brackets without it, are: Np 2.88 (3.04)."]}}